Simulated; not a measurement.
{"material": "I4/mmm In(101) on Pnma SrNbO₃(010)", "family": "joints between two conductors", "design": {"substrate": "SrNbO3", "film": "In", "fit": 1}, "method": "One abrupt interface between two stoichiometric slabs in vacuum, at 0 K, with the film strained to the substrate. Indices are on the axes of each space group's standard setting. Each crystal was relaxed beforehand in r²SCAN+rVV10 in VASP. The learned potential PET-MAD ranked its faces and endings, and with D3 chose the arrangement, and but for magnetic metals and some other magnets set the film's thinning and inner displacements and each slab's far face, which DFT holds as they are. r²SCAN+rVV10 in our DFT code (PAW, 480 eV, dipole correction) relaxed up to 6 Å on each side of the interface, and the same atoms of each slab alone, for up to three pairs of endings. The values are those of the pair with the highest work of separation less the cost of its two cuts, which is the potential's less what the bare slabs gain in DFT.", "check_against_measurements": {"summary": "The works were compared with published values for 30 pairs. The 6 pairs of solid elements, whose values rest on estimated surface energies, were 0.27 J/m² off (root mean square), but the 24 of a metal on a carbide, nitride or boride, mostly measured as liquid drops and then raised by 28% (the median by which the solid metals' calculated surface energies exceed their liquids' measured surface tensions), were 1.3 J/m² too high on average, and their differences hardly beat predicting none (1.15 against 1.26 J/m²). The work functions of 41 faces, nearly all of elements, were 0.31 eV off, and 0.11 eV too low on average. Works between other compounds, and the distance, are unchecked. About a fifth of the library was added after this comparison: most of its magnets, ordered alloys and semimetals, every crystal of over 24 atoms, and those with Pr, Nd or a noble gas.", "properties": {"work of separation": {"bar": "missed, with an error in a change of 1.18 J/m², against a bar of 0.45 and 1.44 for predicting no change", "least_change_taken_as_resolved": "1.45 J/m²"}, "contact potential": {"bar": "missed, with an error in a change of 0.41 eV, against a bar of 0.30 and 0.82 for predicting no change", "least_change_taken_as_resolved": "0.45 eV"}}}, "warnings": ["SrNbO₃ is taken to have no magnetic order, and so has no spin here, whether or not r²SCAN would give it a moment.", "Nothing tests how far the two crystals would react in time, or whether this interface could be grown. Other faces, endings or oxygen contents can give very different values."], "caution": "Some of these results are doubtful; see the notes after them.", "substrate": {"formula": "SrNbO3", "space_group": "Pnma", "face": "(010)", "cells_in_the_ending": 1, "outer_planes_before_relaxing": "Sr₂O₂, Nb₂O₄ at 2.0 Å", "on_the_relaxed_bare_face": "each element's outermost atom lies at a depth of 0.0 Å for O, 0.1 Å for Sr and 1.9 Å for Nb", "bare_work_function_eV": 2.35}, "film": {"formula": "In", "space_group": "I4/mmm", "face": "(101)", "cells_in_the_ending": 1, "outer_planes_before_relaxing": "In, In at 2.7 Å", "note": "The lattice lengths are the unstrained crystal's, and the bare levels the strained film's.", "bare_work_function_eV": 3.98}, "fit": "10 cells of In(101) on 3 of SrNbO₃(010), with [1-3-1] along [001], in 96.8 Å² and 140 atoms; the film is strained by +2.5% and −0.9% in the plane and −1.1% along its normal", "values": {"work_of_separation_J_per_m2": 1.09, "shortest_distance_across_A": 3.44, "contact_potential_eV": 1.63}, "standard_errors": {}, "definitions": {"work_of_separation_J_per_m2": "The energy to part the interface into two relaxed slabs, with the film still strained.", "shortest_distance_across_A": "The shortest distance between an atom of the substrate and one of the film.", "contact_potential_eV": "The film's work function less the substrate's, on the bare faces that join."}, "search": ["the learned potential PET-MAD, with D3's dispersion, relaxed 32 placings of 2 pairs of endings, and has a work of separation of 1.03 J/m² for this one", "SrNbO₃ ends, before relaxing and in one cell of its face, in Sr₂O₂, Nb₂O₄ at 2.0 Å"], "other_endings": ["in the same DFT with SrNbO₃ ending in Nb₂O₄, Sr₂O₂ at 2.1 Å, which ranks 0.07 J/m² behind: contact potential +2.01 eV and work of separation 1.03 J/m², with a bare work function of 1.97 eV for SrNbO₃ and In–O nearest across (its joined cell's furthest atom, of In, moved 0.50 Å)"], "bonding": "shortest distance across 3.44 Å (In–Sr, the film's atom first); contacts within 1.17 times their covalent radii and 0.7 Å of both atoms' shortest: In–Sr 16.5 per nm² at 3.44–3.90 Å", "structure": {"cell_A": [[0.0, 5.684, 0.0], [-17.028, 0.0, 0.0], [0.0, 0.0, 38.4]], "symbols": "O O Nb Nb O O Sr Sr O O O O Nb Nb O O Sr Sr O O O O Nb Nb O O Sr Sr O O O O Nb Nb O O Sr Sr O O O O Nb Nb O O Sr Sr O O O O Nb Nb O O Sr Sr O O O O Nb Nb O O Sr Sr O O O O Nb Nb O O Sr Sr O O O O Nb Nb O O Sr Sr O O In In In In In In In In In In In In In In In In In In In In In In In In In In In In In In In In In In In In In In In In In In In In In In In In In In", "substrate_atoms": 90, "positions_from_the_learned_potential_A": [[-7.12, 1.43, 7.35], [-9.96, 1.43, 7.34], [-8.54, 2.83, 7.42], [-11.38, 0.02, 7.42], [-9.95, 4.27, 7.45], [-7.12, 4.27, 7.45], [-5.72, 2.86, 9.24], [-8.55, 5.68, 9.24], [-8.52, 2.73, 9.35], [-11.35, 0.11, 9.36], [-7.25, 4.42, 11.26], [-10.09, 4.11, 11.26], [-11.35, 5.68, 11.36], [-8.52, 2.85, 11.36], [-9.78, 1.27, 11.48], [-6.95, 1.57, 11.48], [-11.28, 2.84, 13.35], [-8.44, 0.01, 13.34], [-8.56, 3.07, 13.37], [-5.72, 5.45, 13.36], [-6.96, 1.58, 15.12], [-9.8, 1.26, 15.14], [-8.55, 2.84, 15.41], [-11.39, 0.01, 15.41], [-10.13, 4.09, 15.59], [-7.29, 4.44, 15.56], [-5.85, 2.78, 17.43], [-8.69, 0.06, 17.43], [-8.42, 2.5, 17.28], [-11.31, 0.36, 17.28], [-1.44, 1.43, 7.35], [-4.28, 1.43, 7.34], [-2.87, 2.83, 7.42], [-5.7, 0.02, 7.42], [-4.28, 4.27, 7.45], [-1.44, 4.27, 7.45], [-0.04, 2.86, 9.24], [-2.88, 5.68, 9.24], [-2.84, 2.73, 9.35], [-5.68, 0.11, 9.36], [-1.58, 4.42, 11.26], [-4.42, 4.11, 11.26], [-5.68, 5.68, 11.36], [-2.84, 2.85, 11.36], [-4.11, 1.27, 11.48], [-1.27, 1.57, 11.48], [-5.59, 2.84, 13.34], [-2.75, 0.01, 13.35], [-2.87, 3.08, 13.37], [-0.05, 5.45, 13.38], [-1.29, 1.58, 15.12], [-4.13, 1.27, 15.1], [-2.87, 2.83, 15.41], [-5.71, 0.01, 15.4], [-4.45, 4.1, 15.57], [-1.6, 4.43, 15.61], [-0.21, 2.84, 17.45], [-3.04, 0.03, 17.46], [-2.8, 2.47, 17.28], [-5.6, 0.35, 17.27], [-12.8, 1.43, 7.35], [-15.64, 1.43, 7.34], [-14.22, 2.83, 7.42], [-0.03, 0.02, 7.42], [-15.63, 4.27, 7.45], [-12.79, 4.27, 7.45], [-11.39, 2.86, 9.24], [-14.23, 5.68, 9.24], [-14.19, 2.73, 9.35], [-0.0, 0.11, 9.36], [-12.93, 4.42, 11.26], [-15.77, 4.11, 11.26], [-0.0, 5.68, 11.36], [-14.19, 2.85, 11.36], [-15.46, 1.27, 11.48], [-12.62, 1.57, 11.48], [-16.95, 2.84, 13.35], [-14.11, 0.0, 13.34], [-14.23, 3.08, 13.37], [-11.38, 5.45, 13.37], [-12.64, 1.57, 15.1], [-15.47, 1.27, 15.1], [-14.22, 2.83, 15.41], [-0.03, 0.02, 15.42], [-15.8, 4.1, 15.59], [-12.96, 4.43, 15.57], [-11.52, 2.81, 17.46], [-14.35, 0.01, 17.44], [-14.09, 2.47, 17.27], [-16.93, 0.4, 17.28], [-12.31, 0.53, 31.06], [-14.04, 1.45, 28.37], [-12.36, 2.39, 25.77], [-12.36, 0.45, 23.2], [-12.44, 4.31, 20.54], [-15.72, 0.53, 31.06], [-0.42, 1.45, 28.37], [-15.76, 2.39, 25.77], [-15.77, 0.45, 23.19], [-15.77, 4.2, 20.51], [-14.02, 3.37, 31.06], [-15.74, 4.29, 28.37], [-14.06, 5.23, 25.77], [-14.08, 3.32, 23.17], [-14.03, 1.45, 20.64], [-2.1, 0.53, 31.06], [-3.82, 1.45, 28.37], [-2.14, 2.39, 25.77], [-2.16, 0.45, 23.21], [-2.06, 4.17, 20.53], [-0.39, 3.37, 31.06], [-2.12, 4.29, 28.37], [-0.44, 5.23, 25.77], [-0.44, 3.32, 23.18], [-0.46, 1.28, 20.64], [-5.5, 0.53, 31.06], [-7.23, 1.45, 28.37], [-5.55, 2.39, 25.77], [-5.56, 0.45, 23.19], [-5.5, 4.32, 20.53], [-3.8, 3.37, 31.06], [-5.52, 4.29, 28.37], [-3.84, 5.23, 25.77], [-3.85, 3.33, 23.18], [-3.87, 1.46, 20.65], [-8.91, 0.53, 31.06], [-10.63, 1.45, 28.37], [-8.95, 2.39, 25.77], [-8.95, 0.44, 23.21], [-9.03, 4.11, 20.54], [-7.21, 3.37, 31.06], [-8.93, 4.29, 28.37], [-7.25, 5.23, 25.77], [-7.26, 3.31, 23.16], [-7.25, 1.37, 20.63], [-10.61, 3.37, 31.06], [-12.33, 4.29, 28.37], [-10.66, 5.23, 25.77], [-10.68, 3.31, 23.18], [-10.6, 1.31, 20.64]], "relaxed_positions_A": [[-7.12, 1.43, 7.35], [-9.96, 1.43, 7.34], [-8.54, 2.83, 7.42], [-11.38, 0.02, 7.42], [-9.95, 4.27, 7.45], [-7.12, 4.27, 7.45], [-5.72, 2.86, 9.24], [-8.55, 5.68, 9.24], [-8.52, 2.73, 9.35], [-11.35, 0.11, 9.36], [-7.25, 4.42, 11.26], [-10.09, 4.11, 11.26], [-11.35, 5.68, 11.36], [-8.52, 2.85, 11.36], [-9.78, 1.27, 11.48], [-6.95, 1.57, 11.48], [-11.29, 2.84, 13.36], [-8.46, 0.0, 13.35], [-8.55, 3.06, 13.38], [-5.71, 5.46, 13.38], [-6.97, 1.57, 15.14], [-9.81, 1.28, 15.13], [-8.55, 2.84, 15.42], [-11.39, 0.01, 15.43], [-10.12, 4.1, 15.55], [-7.29, 4.43, 15.55], [-5.83, 2.77, 17.49], [-8.65, 0.06, 17.5], [-8.46, 2.53, 17.28], [-11.3, 0.32, 17.28], [-1.44, 1.43, 7.35], [-4.28, 1.43, 7.34], [-2.87, 2.83, 7.42], [-5.7, 0.02, 7.42], [-4.28, 4.27, 7.45], [-1.44, 4.27, 7.45], [-0.04, 2.86, 9.24], [-2.88, 5.68, 9.24], [-2.84, 2.73, 9.35], [-5.68, 0.11, 9.36], [-1.58, 4.42, 11.26], [-4.42, 4.11, 11.26], [-5.68, 5.68, 11.36], [-2.84, 2.85, 11.36], [-4.11, 1.27, 11.48], [-1.27, 1.57, 11.48], [-5.61, 2.84, 13.36], [-2.77, 0.0, 13.36], [-2.87, 3.07, 13.39], [-0.04, 5.46, 13.39], [-1.3, 1.56, 15.13], [-4.14, 1.28, 15.13], [-2.88, 2.83, 15.43], [-5.71, 0.01, 15.42], [-4.45, 4.1, 15.56], [-1.6, 4.42, 15.58], [-0.17, 2.83, 17.51], [-3.02, 0.03, 17.51], [-2.79, 2.5, 17.28], [-5.62, 0.32, 17.28], [-12.8, 1.43, 7.35], [-15.64, 1.43, 7.34], [-14.22, 2.83, 7.42], [-0.03, 0.02, 7.42], [-15.63, 4.27, 7.45], [-12.79, 4.27, 7.45], [-11.39, 2.86, 9.24], [-14.23, 5.68, 9.24], [-14.19, 2.73, 9.35], [-0.0, 0.11, 9.36], [-12.93, 4.42, 11.26], [-15.77, 4.11, 11.26], [-0.0, 5.68, 11.36], [-14.19, 2.85, 11.36], [-15.46, 1.27, 11.48], [-12.62, 1.57, 11.48], [-16.96, 2.84, 13.36], [-14.13, 0.0, 13.36], [-14.22, 3.07, 13.38], [-11.38, 5.46, 13.38], [-12.65, 1.56, 15.12], [-15.49, 1.28, 15.11], [-14.23, 2.82, 15.43], [-0.04, 0.02, 15.43], [-15.79, 4.1, 15.57], [-12.96, 4.42, 15.56], [-11.48, 2.8, 17.5], [-14.33, 0.01, 17.5], [-14.11, 2.5, 17.28], [-16.95, 0.35, 17.28], [-12.32, 0.54, 31.11], [-14.04, 1.46, 28.42], [-12.36, 2.4, 25.82], [-12.35, 0.48, 23.2], [-12.4, 4.32, 20.51], [-15.72, 0.54, 31.11], [-0.42, 1.46, 28.42], [-15.76, 2.4, 25.82], [-15.77, 0.47, 23.19], [-15.77, 4.22, 20.51], [-14.02, 3.39, 31.11], [-15.74, 4.31, 28.42], [-14.06, 5.25, 25.82], [-14.06, 3.35, 23.17], [-14.05, 1.49, 20.62], [-2.1, 0.54, 31.11], [-3.82, 1.46, 28.42], [-2.14, 2.4, 25.82], [-2.15, 0.46, 23.19], [-2.08, 4.14, 20.51], [-0.4, 3.39, 31.11], [-2.12, 4.31, 28.42], [-0.44, 5.25, 25.82], [-0.43, 3.32, 23.17], [-0.47, 1.26, 20.61], [-5.5, 0.54, 31.11], [-7.23, 1.46, 28.42], [-5.55, 2.4, 25.82], [-5.55, 0.48, 23.2], [-5.52, 4.36, 20.52], [-3.8, 3.39, 31.11], [-5.53, 4.31, 28.42], [-3.85, 5.25, 25.82], [-3.83, 3.34, 23.17], [-3.87, 1.48, 20.6], [-8.91, 0.54, 31.11], [-10.63, 1.46, 28.42], [-8.95, 2.4, 25.82], [-8.94, 0.45, 23.2], [-9.01, 4.09, 20.52], [-7.21, 3.39, 31.11], [-8.93, 4.31, 28.42], [-7.25, 5.25, 25.82], [-7.25, 3.33, 23.16], [-7.26, 1.38, 20.59], [-10.61, 3.39, 31.11], [-12.34, 4.31, 28.42], [-10.66, 5.25, 25.82], [-10.67, 3.32, 23.17], [-10.61, 1.3, 20.6]], "largest_force_eV_per_A": 0.035}, "notes_on_the_results": {"warnings": ["The calculated cell of In differs in shape from its measured one by over 5%, so the fit and the strains may not be the real crystal's."]}, "run_times": ["structure search with the learned potential PET-MAD and D3 (140 atoms): 263 s on 16 vCPUs (Intel Xeon).", "r²SCAN+rVV10 relaxation of a slab in our DFT code, 4 runs (90 to 140 atoms): 407 to 4,451 s each on 16 vCPUs (AMD EPYC, Intel Xeon).", "r²SCAN+rVV10 single point of a slab in our DFT code, 3 runs (90 to 140 atoms): 219 to 1,267 s each on 16 vCPUs (AMD EPYC, Intel Xeon).", "r²SCAN+rVV10 relaxation of a slab in our DFT code, 2 runs (50 to 140 atoms): 76 to 534 s each on 16 vCPUs (AMD EPYC).", "r²SCAN+rVV10 single point of a slab in our DFT code, 2 runs (50 to 140 atoms): 37 to 203 s each on 16 vCPUs (AMD EPYC)."]}